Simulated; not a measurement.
{"formula": "AgInW2O8", "space_group": "P2/c", "property": "band gap under pressure", "method": {"name": "r²SCAN, from cells of slightly less and more volume with the shape and atoms relaxed, at 0 K", "program": "dft", "known_error": "In our tests of r²SCAN on nine mostly stiff crystals without moments, the gap's dE/d ln V was on average 1.0 eV from the measured one and its dE/dP 7 meV per GPa, though a soft crystal's error per GPa can be many times that."}, "notes": ["The slopes leave out spin–orbit coupling, which can change them.", "The remaining notes are on the crystal's structure and ground state.", "r²SCAN puts Cu's and Ag's filled d levels too high, so such a compound's gap is typically 0.8 to 1.5 eV too narrow, and can close."], "caution": "Some of these results are doubtful; see the notes after them.", "structure": {"cell": {"a": 10.271, "b": 5.84, "c": 5.039, "beta": 90.84}, "sites": [["Ag", "2e", 0, 0.186, 0.25], ["In", "2f", 0.5, 0.1858, 0.25], ["W", "4g", 0.2597, 0.3223, 0.7549], ["O", "4g", 0.1476, 0.1319, 0.6197], ["O", "4g", 0.1714, 0.4051, 0.0622], ["O", "4g", 0.369, 0.3961, 0.4514], ["O", "4g", 0.3847, 0.1234, 0.8963]], "relaxed_in": "r²SCAN", "starting_structure": "a calculated one from the Materials Project"}, "values": {"gap_slope_with_pressure_meV_per_GPa": null, "gap_slope_with_log_volume_eV": null, "least_direct_gap_slope_with_log_volume_eV": null, "hydrostatic_bulk_modulus_GPa": 110}, "ground_state": {"method": "r²SCAN", "program": "dft", "energy_above_hull_meV_per_atom": 0, "band_gap_eV": 2.41, "band_gap_with_spin_orbit_eV": 2.33, "magnetic_order": "none"}, "notes_on_the_results": {"notes": ["With 2% less and more volume (steps of 0.02 in ln V), and the shape and atoms relaxed, the pressure changes by +2.34 and −2.07 GPa, which is a bulk modulus of 110 GPa. Each 1% of volume changes a by 0.35%, b by 0.45% and c by 0.20%, and the angles too.", "The r²SCAN gap changes by −68 meV when squeezed and by +80 meV when stretched. Those make no single slope. The squeezed side alone gives a dE/d ln V of 3.40 eV and the stretched side 3.98, and neither counts as a result.", "The least direct gap changes by −67 meV when squeezed and by +79 meV when stretched. Those make no single slope. The squeezed side alone gives a dE/d ln V of 3.34 eV and the stretched side 3.96, and neither counts as a result."]}, "run_times": {"this_property": ["r²SCAN relaxation in a fixed cell, 9 runs (24 atoms, 140 k-points): from 16 s (1 step) to 45 s (6 steps) on 16 vCPUs (AMD EPYC), summing to 5.0 min.", "r²SCAN single point with band energies, 3 runs (24 atoms, 36 k-points): from 8 s (bands at 30 k-points) to 9 s (bands at 60 k-points) on 16 vCPUs (AMD EPYC), summing to 26 s.", "Together these used 88 vCPU-minutes."]}}